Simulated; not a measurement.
{"formula": "CuCoGaO4", "space_group": "Imma", "property": "band gap", "method": {"name": "HSE06, without phonons or spin–orbit coupling", "program": "dft", "known_error": "In our tests on 44 magnetic insulators of 3d metals, HSE06 missed the measured gap, mostly an edge of absorption, by 0.7 eV on average, and was usually too wide."}, "notes": ["Whether the gap is direct is judged in the zone of the magnetic cell, which is twice as large as the crystal's primitive cell and folds its bands.", "HSE06 can hold up moments and open a false gap in a compound that is really a metal, as many with one d electron or a mixed valence are.", "The remaining notes are on the crystal's structure and ground state.", "r²SCAN binds monovalent Cu in oxides too weakly against divalent Cu and the metal, by about 0.1 eV for each Cu atom in our test against measurement. So it makes Cu₂O unstable against CuO and Cu, though the real one is stable.", "r²SCAN+U can choose the wrong magnetic order, or give one to a crystal that really has none."], "caution": "The crystal's structure or ground state is in some doubt; see the notes after the results.", "values": {"band_gap_eV": 1.61, "gap_type": "indirect", "least_direct_gap_eV": 1.64, "sizes_of_the_largest_moments_within_atomic_spheres_μB": {"Co": 2.5, "Cu": 1.06, "O": 0.23}}, "structure": {"cell": {"a": 5.872, "b": 5.873, "c": 8.314}, "sites": [["Cu", "4c", 0.25, 0.25, 0.25], ["Co", "4e", 0, 0.25, 0.6246], ["Ga", "4a", 0, 0, 0], ["O", "8h", 0, 0.0199, 0.2381], ["O", "8i", 0.2257, 0.25, 0.0102]], "relaxed_in": "r²SCAN+U (U = 2.3 eV on Co)", "starting_structure": "a calculated one from the Alexandria database"}, "ground_state": {"method": "r²SCAN+U", "program": "dft", "energy_above_hull_meV_per_atom": 27, "band_gap_eV": 0.47, "magnetic_order": "antiferromagnetic"}, "notes_on_the_results": {"notes": ["The remaining notes are on the crystal's structure and ground state.", "One compound that might be among its lowest competing phases, Cu₅Co₁₉O₃₂ (structure by analogy, space group R3m, with 56 atoms in its primitive cell), went uncalculated, so the energy above the hull may be too low."]}, "run_times": {"this_property": ["HSE06 single point with band energies (28 atoms, 24 k-points, bands at 7 k-points, spin-polarised): 65 s on 16 vCPUs (AMD EPYC)."]}}